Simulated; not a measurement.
{"formula": "RbNaMgBr4", "space_group": "P2_1/m", "property": "relaxed structure and formation energy", "method": {"name": "r²SCAN+rVV10", "program": "dft"}, "notes": ["A learned potential took the relaxation's first steps, and DFT finished it. No distortion of lower symmetry was looked for, except any that an order of spins or orbitals brings, so the crystal may be unstable against one.", "The hull is built from a list of measured and predicted phases of these elements, in the same method. Most of those were relaxed by a learned potential and then loosely by DFT, which in a few left the potential's cell as it was.", "A label such as Br1 counts that element's sites, in the structure's order.", "The formation energy is relative to bcc Rb, bcc Na, hcp Mg and solid Br₂.", "Our list of phases has no other structure of this formula, so none was compared.", "The gap of a halide in r²SCAN+rVV10 is typically 25 to 35% too narrow, by our tests."], "values": {"formation_energy_eV_per_atom": -1.775, "energy_above_hull_meV_per_atom": 59, "cohesive_energy_eV_per_atom": 3.16, "band_gap_eV": 4.68, "gap_is_direct": false, "least_direct_gap_eV": 4.69, "density_g_per_cm3": 3.32, "volume_Å3_per_atom": 32.29, "magnetic_order": "none", "dimensions_of_bonding": 3, "is_polar": false, "nearest_neighbours_Å": {"Mg–Br": 2.45, "Na–Br": 2.92, "Rb–Br": 3.3}, "neighbours": {"Rb": "8 Br at 3.30 to 3.90 Å [1 more Br at 4.41 Å]", "Na": "6 Br at 2.92 to 3.21 Å [NaBr₆ trigonal prism]", "Mg": "4 Br (1 at 2.45, 1 at 2.47 and 2 at 2.49 Å) [MgBr₄ tetrahedron, angles 98 to 113°]", "Br1": "1 Mg at 2.45 Å, 1 Na at 2.92 Å and 1 Rb at 3.30 Å", "Br2": "1 Mg at 2.47 Å, 1 Na at 3.21 Å and 3 Rb (1 at 3.39 and 2 at 3.90 Å)", "Br3": "1 Mg at 2.49 Å, 2 Na at 3.04 and 3.12 Å and 2 Rb at 3.52 and 3.55 Å"}, "shortest_distances_of_other_pairs_Å": {"Na–Mg": 3.65}, "lowest_mixture_of_other_formulas": [{"formula": "RbMgBr3", "space_group": "P6_3/mmc", "share_of_atoms": 0.714, "formation_energy_eV_per_atom": -1.848, "structure_is_by_analogy": true}, {"formula": "NaBr", "space_group": "Fm-3m", "share_of_atoms": 0.286, "formation_energy_eV_per_atom": -1.8, "structure_is_from": "the Materials Project"}], "energy_above_that_mixture_meV_per_atom": 59}, "structure": {"cell": {"a": 7.08, "b": 7.379, "c": 9.056, "beta": 107.18}, "sites": [["Rb", "2e", 0.2358, 0.25, 0.0537], ["Na", "2e", 0.2201, 0.25, 0.5556], ["Mg", "2e", 0.7681, 0.25, 0.6713], ["Br", "2e", 0.5366, 0.25, 0.4093], ["Br", "2e", 0.586, 0.25, 0.866], ["Br", "4f", -0.0102, 0.4952, 0.2803]], "relaxed_in": "r²SCAN+rVV10", "before_relaxation": {"source": "a calculated one from the Alexandria database", "space_group": "P2_1/m", "cell": {"a": 7.381, "b": 7.672, "c": 9.27, "beta": 106.81}, "sites": [["Rb", "2e", 0.2428, 0.25, 0.0546], ["Na", "2e", 0.2142, 0.25, 0.5549], ["Mg", "2e", 0.7565, 0.25, 0.6699], ["Br", "2e", 0.5285, 0.25, 0.4139], ["Br", "2e", 0.5677, 0.25, 0.8542], ["Br", "4f", 0.0082, 0.5023, 0.2823]]}}, "notes_on_the_results": {"notes": ["Through its 6 Br, Na shares edges with 2 Na and 2 Mg, and corners with 2 Mg. Through its 4 Br, Mg shares edges with 2 Na, and corners with 2 Na. That count leaves out Rb.", "No moments survive from a start with parallel spins.", "The band gap is indirect, from the zone-boundary point k = (0.5, 0, −0.5) to Γ. The least direct gap lies at Γ. Here k is in the reciprocal axes of the conventional cell."], "on_the_method": {"known_error": "On compounds with a large volume per atom in our tests, it missed measured formation enthalpies by 0.06 eV per atom and volumes by 1.7% on average. Its competing phases and elements may have used any of our builds. Put on one zero, their energies agreed within 0.13 meV per atom in nine of ten, but about one magnetic run in fifty ended in another state."}}, "run_times": {"relaxation_and_ground_state": ["The learned potential PET-MAD, first guess at the structure, which DFT may not use (14 atoms): 11 s on 4 vCPUs (Intel Xeon).", "r²SCAN+rVV10 single point (14 atoms, 24 k-points, spin-polarised): 30 s on 4 vCPUs (Intel Xeon).", "r²SCAN+rVV10 single point (14 atoms, 90 k-points): 10 s on 16 vCPUs (Intel Xeon).", "r²SCAN+rVV10 relaxation (14 atoms, 24 k-points, 6 steps): 11 s on 16 vCPUs (Intel Xeon).", "r²SCAN+rVV10 single point with band energies, 2 runs (14 atoms, 24 k-points): 15 s (bands at 73 k-points) and 16 s (bands at 20 k-points) on 16 vCPUs (Intel Xeon).", "Together these used 17 vCPU-minutes."]}}